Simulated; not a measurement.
{"formula": "Ti2FeRh9", "space_group": "P4/mmm", "property": "plasma frequency and Fermi velocity", "method": {"name": "r²SCAN", "program": "The DFT code and BoltzTraP2 26.3.1", "known_error": "In our tests on 28 metals, its plasma frequencies missed the measured ones by 13% in the median and were mostly too high, most of all in the magnets Fe and FeSn, at 1.7 and 2.6 times the measured."}, "notes": ["BoltzTraP2 interpolated the bands from 1944 irreducible k-points. The sums over the Fermi surface are at 300 K, without spin–orbit coupling. The plasma frequency is Drude's, unscreened. All electrons are taken to have one mean free path λ, which isn't calculated. Correlations that make electrons heavier are left out.", "These are the figures of the magnetic order that is given, and can change much with that order.", "The remaining notes are on the crystal's structure and ground state.", "r²SCAN puts the magnetic metals Cr, Fe and Co too low in energy beside many of their compounds, so one that has been made can seem unstable, most of all where that element is among its competing phases.", "r²SCAN can give a metal moments that are too large, or that the real one lacks, and can choose the wrong order."], "structure": {"cell": {"a": 3.805, "c": 11.422}, "sites": [["Ti", "2g", 0, 0, 0.3323], ["Fe", "1a", 0, 0, 0], ["Rh", "1c", 0.5, 0.5, 0], ["Rh", "2e", 0, 0.5, 0.5], ["Rh", "2h", 0.5, 0.5, 0.3323], ["Rh", "4i", 0, 0.5, 0.1642]], "relaxed_in": "r²SCAN", "starting_structure": "a calculated one from the Alexandria database"}, "values": {"plasma_frequency_eV": 5.22, "rms_fermi_velocity_1e5_m_per_s": 4.5, "resistivity_times_mean_free_path_1e-16_ohm_m2": 8.92, "lowest_plasma_frequency_eV": 4.72, "highest_plasma_frequency_eV": 5.45, "resistivity_times_mean_free_path_along_best_axis_1e-16_ohm_m2": 8.28, "resistivity_times_mean_free_path_along_worst_axis_1e-16_ohm_m2": 10.6, "spin_polarisation_of_current_percent": -7}, "ground_state": {"method": "r²SCAN", "program": "dft", "energy_above_hull_meV_per_atom": 7, "magnetic_order": "ferromagnetic"}, "notes_on_the_results": {"notes": ["The plasma frequency is 5.45 eV in the ab plane and 4.72 along c, with a root mean square of 5.22.", "The resistivity times λ is 8.28 × 10⁻¹⁶ Ω m² in the ab plane and 10.6 along c, with a harmonic mean of 8.92.", "The mean plasma frequency is 3.56 eV for the majority spin and 3.82 eV for the minority spin, which add in squares. In these sums the two spins have 0.36 and 0.35 states per eV and atom, with root-mean-square velocities of 4.30 and 4.71 × 10⁵ m/s. With one relaxation time, the current's spin polarisation is 7%, in favour of the minority spin."]}, "run_times": {"this_property": ["r²SCAN single point with band energies, 15 runs (12 atoms, 648 k-points, spin-polarised): from 19 s (bands at 56 k-points) to 51 s (bands at 320 k-points) on 16 vCPUs (AMD EPYC), summing to 8.5 min.", "BoltzTraP2, band interpolation and Boltzmann transport, 5 runs (12 atoms, 29 bands): from 7 s (56 irreducible k-points) to 45 s (1,944 irreducible k-points) on 4 vCPUs (AMD EPYC), summing to 92 s.", "Together these used 2.4 vCPU-hours."]}}